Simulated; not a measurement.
{"formula": "Cs3AcPu2S6", "space_group": "C2/m", "property": "electric field gradients and quadrupole couplings", "method": {"name": "r²SCAN+rVV10", "program": "dft", "known_error": "In our tests on 74 crystals, none a known magnet or with a U, 83 quadrupole couplings lay typically 10% from the measured ones, but small ones can be far off, and in four salts with nearly degenerate d orbitals Fe's Mössbauer splittings were mostly 1.6 to 3 times too large."}, "notes": ["The gradients are for atoms at rest. Vzz is the tensor's principal value of largest size. A coupling is the size of eQVzz/h, for the isotope's tabulated quadrupole moment Q (Stone, IAEA, INDC(NDS)-0833, 2021). A site's number counts its element's sites in the structure's order.", "Spin–orbit coupling is left out, which can move the gradients at and beside Pu. In our tests it moved some heavy elements' by next to nothing, and Bi's in Bi₂Se₃ by over half.", "We haven't compared a gradient at Ac with measurement, so the known error doesn't cover it.", "The remaining notes are on the crystal's structure and ground state.", "A partly filled 5f shell has several states in r²SCAN, and a calculation can end in one that is up to 0.1 eV per atom above the lowest, with another gap and another ranking of the magnetic orders.", "r²SCAN puts the filled 5f levels of plutonium too high and the empty ones too low, so the real gap may be much wider than r²SCAN's.", "r²SCAN+rVV10 can choose the wrong magnetic order, or give one to a crystal that really has none."], "caution": "The crystal's structure or ground state is in some doubt; see the notes after the results.", "values": {"sites": {"Cs1": {"Vzz_1e21_V_per_m2": -14.8, "asymmetry": 0.08, "isotope": "133Cs", "quadrupole_coupling_size_MHz": 1.23, "highest_NQR_line_MHz": 0.264}, "Cs2": {"Vzz_1e21_V_per_m2": -14.3, "asymmetry": 0.01, "isotope": "133Cs", "quadrupole_coupling_size_MHz": 1.19, "highest_NQR_line_MHz": 0.254}, "Ac": {"Vzz_1e21_V_per_m2": 21.4, "asymmetry": 0.04}, "Pu": {"Vzz_1e21_V_per_m2": null}, "S1": {"Vzz_1e21_V_per_m2": -1.27, "asymmetry": 0.13, "isotope": "33S", "quadrupole_coupling_size_MHz": 2.13, "highest_NQR_line_MHz": 1.07}, "S2": {"Vzz_1e21_V_per_m2": -1.26, "asymmetry": 0.13, "isotope": "33S", "quadrupole_coupling_size_MHz": 2.12, "highest_NQR_line_MHz": 1.06}}}, "structure": {"cell": {"a": 7.397, "b": 12.811, "c": 8.389, "beta": 107.14}, "sites": [["Cs", "2a", 0, 0, 0], ["Cs", "4g", 0, 0.3359, 0], ["Ac", "2d", 0, 0.5, 0.5], ["Pu", "4h", 0, 0.1669, 0.5], ["S", "4i", 0.2139, 0, 0.6866], ["S", "8j", 0.2369, 0.3258, 0.6878]], "relaxed_in": "r²SCAN+rVV10", "starting_structure": "a calculated one from the Alexandria database"}, "ground_state": {"method": "r²SCAN+rVV10", "program": "dft", "energy_above_hull_meV_per_atom": 10, "magnetic_order": "antiferromagnetic"}, "notes_on_the_results": {"notes": ["In 10²¹ V/m², Vzz comes out as +12.4 (asymmetry 0.66) at Pu. That isn't given as a value, since the f shell may be partly filled, and this calculation can't be relied on for which of its orbitals are filled.", "By Löwdin's projections, S1's p orbital along the axis of Vzz holds 1.56 electrons, and the two across it 1.55 each on average; S2's p orbital along the axis of Vzz holds 1.56 electrons, and the two across it 1.55 each on average. These counts move charge from anions to cations, so they compare only between sites with like neighbours, and to about 0.03 electron. In our tests an imbalance of under 0.2 electron followed the gradient poorly.", "The gradients are those of the magnetic state, whose order, uneven filling of the orbitals or slight distortion can give a site a gradient or an asymmetry that the structure's symmetry forbids. Where it makes a site's atoms differ, the largest is given. Vzz runs from −1.27 to +0.91 at S1 and from −1.26 to +0.93 at S2. An NQR line leaves out the hyperfine field of that order, which would split it.", "The remaining notes are on the crystal's structure and ground state.", "The ground state's moments on plutonium are the spins alone, without the orbital moments that spin–orbit coupling brings. The real moments on plutonium, and their order, may be quite different, or they may vanish.", "In its magnetic order, a distortion shifts atoms by up to 0.02 Å, which is averaged out in the structure that is given."]}, "run_times": {"this_property": ["r²SCAN+rVV10 single point with electric field gradients, with its SCF unconverged (48 atoms, 40 k-points, spin-polarised): 54 min on 16 vCPUs (Intel Xeon).", "r²SCAN+rVV10 single point with electric field gradients (48 atoms, 40 k-points, spin-polarised): 38 min on 32 vCPUs (Intel Xeon).", "r²SCAN+rVV10 single point, with its SCF unconverged (48 atoms, 40 k-points, spin-polarised): 36 min on 16 vCPUs (Intel Xeon).", "r²SCAN+rVV10 single point (48 atoms, 40 k-points, spin-polarised): 63 min on 32 vCPUs (Intel Xeon).", "Together these used 78 vCPU-hours."]}}